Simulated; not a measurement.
{"formula": "Ca2YTaN4", "space_group": "P2/m", "property": "band gap under pressure", "method": {"name": "r²SCAN, from cells of slightly less and more volume with the shape and atoms relaxed, at 0 K", "program": "dft", "known_error": "In our tests of r²SCAN on nine mostly stiff crystals without moments, the gap's dE/d ln V was on average 1.0 eV from the measured one and its dE/dP 7 meV per GPa, though a soft crystal's error per GPa can be many times that."}, "notes": ["The slopes leave out spin–orbit coupling, which can change them."], "caution": "The crystal's structure or ground state is in some doubt; see the notes after the results.", "values": {"gap_slope_with_pressure_meV_per_GPa": -9.3, "gap_slope_with_log_volume_eV": 1.56, "least_direct_gap_slope_with_log_volume_eV": 1.56, "hydrostatic_bulk_modulus_GPa": 168}, "structure": {"cell": {"a": 5.795, "b": 3.307, "c": 5.896, "beta": 108.96}, "sites": [["Ca", "1a", 0, 0, 0], ["Ca", "1e", 0.5, 0.5, 0], ["Y", "1f", 0, 0.5, 0.5], ["Ta", "1g", 0.5, 0, 0.5], ["N", "2m", 0.27, 0, 0.7143], ["N", "2n", 0.2816, 0.5, 0.2865]], "relaxed_in": "r²SCAN", "starting_structure": "a calculated one from the Alexandria database"}, "ground_state": {"method": "r²SCAN", "program": "dft", "energy_above_hull_meV_per_atom": 60, "band_gap_eV": 0.26, "band_gap_with_spin_orbit_eV": 0.26, "magnetic_order": "none"}, "notes_on_the_results": {"notes": ["With 1% less and more volume (steps of 0.01 in ln V), and the shape and atoms relaxed, the pressure changes by +1.72 and −1.64 GPa, which is a bulk modulus of 168 GPa. Each 1% of volume changes a by 0.31%, b by 0.33% and c by 0.37%, and the angles too.", "The r²SCAN gap changes by −16 meV when squeezed and by +15 meV when stretched, so dE/d ln V is 1.56 eV and dE/dP is −9.3 meV per GPa.", "The gap stays direct, so the least direct gap has nearly the same slope.", "The remaining notes are on the crystal's structure and ground state.", "In r²SCAN, a gap as narrow as this crystal's is often half the real one, or less."]}, "run_times": {"this_property": ["r²SCAN relaxation in a fixed cell, 7 runs (8 atoms, 336 k-points): from 4 s (2 steps) to 11 s (3 steps) on 16 vCPUs, summing to 59 s.", "r²SCAN single point with band energies, 3 runs (8 atoms, bands at 324 k-points): from 4 s (240 k-points) to 10 s (224 k-points) on 16 vCPUs, summing to 23 s.", "Together these used 22 vCPU-minutes."]}}